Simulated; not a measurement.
{"formula": "ZrS2", "space_group": "R-3m", "property": "point defect", "of": {"defect": "S vacancy", "site": ["S", "6c", 0, 0, 0.2104]}, "method": {"name": "r²SCAN+rVV10 supercell at one k-point, searched from several starting structures in PBEsol, corrected for its size, and set against HSE06's band edges", "program": "VASP 6.6.1, with our DFT code for the band edges and the permittivity, and pydefect 0.10.1 for the correction", "known_error": "Seven anion vacancies' levels were 0.6 eV from measured ones on average; formation energies were 0.5 eV off for Schottky and Frenkel pairs, nearly all in halides, and a like calculation of neutral oxygen vacancies was 0.8 eV off."}, "notes": ["The remaining notes are on the crystal's structure and ground state.", "The gap in r²SCAN+rVV10 is typically 20 to 30% too narrow, by our tests."], "caution": "Some of these results are doubtful; see the notes after them.", "structure": {"cell": {"a": 3.676, "c": 35.553}, "sites": [["Zr", "6c", 0, 0, 0.0824], ["S", "6c", 0, 0, 0.2104], ["S", "6c", 0, 0, 0.3752]], "relaxed_in": "r²SCAN+rVV10", "starting_structure": "a calculated one from the Alexandria database"}, "values": {"host_band_gap_eV": 1.63, "stable_charges": [2, 1, 0], "further_charges_may_be_stable": true, "transition_levels": [{"charges": "+2/+1", "above_valence_band_eV": 1.5, "below_conduction_band_eV": 0.13}, {"charges": "+1/0", "above_valence_band_eV": null, "below_conduction_band_eV": null}], "formation_energy_with_fermi_level_at_valence_band_top_eV": {"+2": -0.61, "+1": 0.89, "0": null}, "formation_energy_with_fermi_level_in_mid_gap_eV": 1.02, "growth_for_these_energies": {"favours_the_defect": "most", "chemical_potentials_from_elements_at_0_K_eV": {"S": -1.27}, "in_equilibrium_with": ["solid Zr₅S₈ (structure by analogy)"]}, "opposite_growth": {"chemical_potentials_from_elements_at_0_K_eV": {"S": -0.38}, "in_equilibrium_with": ["solid ZrS₃ from the Materials Project"], "adds_to_formation_energy_eV": 0.89}, "unpaired_electrons": {"+2": 0, "+1": 1}}, "ground_state": {"method": "r²SCAN+rVV10", "program": "our DFT code", "energy_above_hull_meV_per_atom": 0, "magnetic_order": "none"}, "notes_on_the_results": {"notes": ["Charges from +2 to 0 were calculated, in a supercell of 48 atoms whose images lie 9.7 Å apart. There, at one mean-value k-point, away from Γ, VASP relaxed six defect structures with PBEsol, and then, with r²SCAN+rVV10, the best at each charge that the defect held. A relaxation stops, often at its first step in the second functional, once it is predicted to gain under 4 meV more in the first or 8 meV in the second, and that gain is counted. One that runs out of steps may have up to 50 meV left. The size correction (after Kumagai and Oba) uses a static permittivity of 6 to 43 by axis. Of two sites it is on the one that is lowest at a charge of +2, by 0.02 eV in PBEsol. Its other charges were started only there, and on another site its levels may differ.", "Aligned by the mean electrostatic potential, HSE06's valence-band top lies 0.31 eV below r²SCAN+rVV10's, and its conduction-band bottom 0.19 eV above r²SCAN+rVV10's, whose gap is 1.13 eV with the supercell's settings. Unless it is said below, a deep level stays put while those edges move, so its depth changes by that edge's shift.", "The level (+1/0) isn't given: a further electron may well be held like the one before it, but this method can't show how deeply. It isn't known whether the defect can turn negative. At a charge of +1 the electron has a wide orbital made of the band's own states, so that electron's energy is counted from the conduction-band bottom, and moves with it from r²SCAN to HSE06.", "At a charge of +2, its 3 nearest Zr (at first 2.57 Å away) move about 0.35 Å outwards. At a charge of +1, with one unpaired electron and 85% of the atoms' spin on seven Zr, its 3 nearest Zr (at first 2.57 Å away) move about 0.35 Å outwards.", "These numbers aren't settled, and are only for information. With the Fermi level at the valence-band top, the formation energy came out at 2.50 eV or less at a charge of 0. A bound isn't a run's energy, but that of the next charge with a weakly bound carrier added.", "With the Fermi level less than 0.31 eV above the valence-band top its energy is below zero, so it would form until it had pushed the Fermi level back."]}, "run_times": {"this_property": ["Our DFT code, r²SCAN single point, 2 runs (6 atoms): 6 s (100 k-points) and 7 s (338 k-points) on 4 vCPUs (AMD EPYC).", "Our DFT code, r²SCAN single point with band energies, 3 runs (6 atoms, 100 k-points): from 5 s (bands at 8 k-points) to 9 s (bands at 61 k-points) on 4 vCPUs (AMD EPYC), summing to 20 s.", "Our DFT code, HSE06 single point with band energies, 2 runs (6 atoms, 121 k-points): 61 s (bands at 1 k-point) and 64 s (bands at 2 k-points) on 16 vCPUs (Intel Xeon).", "Our DFT code, r²SCAN single point with band energies (6 atoms, 128 k-points, bands at 4 k-points): 9 s on 4 vCPUs (Intel Xeon).", "Our DFT code, r²SCAN DFPT Γ-point phonons, permittivity and Born charges with their ground state (6 atoms, 121 k-points, 392-point k-mesh for the density and further k-points of its own for the field's response): 33 s on 16 vCPUs (Intel Xeon).", "pydefect, finite-size charge corrections, 7 runs: 2 to 3 s each on 4 vCPUs, summing to 18 s.", "Its runs, timed or not, include those on the perfect crystal, and any on an element, but not those behind its hull of competing phases."]}}